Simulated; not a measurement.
{"formula": "CaPd4", "space_group": "I4/m", "property": "relaxed structure and formation energy", "method": {"name": "r²SCAN", "program": "dft", "known_error": "On alloys and other crystals with few anions or none in our tests, it missed measured formation enthalpies by 0.05 eV per atom and volumes by 1.5% on average. Its competing phases and elements may have used any of our builds. Put on one zero, their energies agreed within 0.13 meV per atom in nine of ten, but about one magnetic run in fifty ended in another state."}, "notes": ["A learned potential took the relaxation's first steps, and DFT finished it. No distortion of lower symmetry was looked for, except any that an order of spins or orbitals brings, so the crystal may be unstable against one.", "The hull is built from a list of measured and predicted phases of these elements, in the same method. Most of those were relaxed by a learned potential and then loosely by DFT, which in a few left the potential's cell as it was.", "In our tests the cohesive energies of 22 transition metals missed by 0.4 eV per atom on average, and a compound carries its elements' errors in proportion.", "The states at the Fermi level are averaged over about 0.1 eV.", "The formation energy is relative to fcc Ca and fcc Pd (ferromagnetic in r²SCAN, unlike the real metal; the moments lower that metal by about 10 meV per Pd atom).", "Our list of phases has no other structure of this formula, so none was compared."], "values": {"formation_energy_eV_per_atom": -0.399, "energy_above_hull_meV_per_atom": 58, "cohesive_energy_eV_per_atom": 4.1, "band_gap_eV": 0.0, "states_at_fermi_level_per_eV_per_atom": 0.37, "unenhanced_sommerfeld_coefficient_mJ_per_K2_per_mol_of_atoms": 0.88, "density_g_per_cm3": 9.27, "volume_Å3_per_atom": 16.69, "magnetic_order": "none", "dimensions_of_bonding": 3, "is_polar": false, "nearest_neighbours_Å": {"Pd–Pd": 2.71, "Ca–Pd": 2.85}, "neighbours": {"Ca": "12 Pd (4 at 2.85 and 8 at 2.91 Å) [cuboctahedron]", "Pd": "9 Pd at 2.71 to 2.98 Å and 3 Ca (1 at 2.85 and 2 at 2.91 Å) [cuboctahedron]"}, "lowest_mixture_of_other_formulas": [{"formula": "CaPd3", "space_group": "R-3m", "share_of_atoms": 0.8, "formation_energy_eV_per_atom": -0.571, "structure_is_by_analogy": true}, {"formula": "Pd", "share_of_atoms": 0.2}], "energy_above_that_mixture_meV_per_atom": 58}, "structure": {"cell": {"a": 6.316, "c": 4.184}, "sites": [["Ca", "2a", 0, 0, 0], ["Pd", "8h", 0.1941, 0.4082, 0]], "relaxed_in": "r²SCAN", "before_relaxation": {"source": "a calculated one from the Alexandria database", "space_group": "I4/m", "cell": {"a": 6.383, "c": 4.217}, "sites": [["Ca", "2a", 0, 0, 0], ["Pd", "8h", 0.1943, 0.4085, 0]]}}, "notes_on_the_results": {"notes": ["No lower state came from starting with parallel spins."]}, "run_times": {"relaxation_and_ground_state": ["The learned potential PET-MAD, first guess at the structure, which DFT may not use (5 atoms): 9 s on 4 vCPUs (Intel Xeon).", "r²SCAN single point, 5 runs (5 atoms): from 7 s (384 k-points, light settings) to 14 s (1,215 k-points) on 4 vCPUs (AMD EPYC), summing to 49 s.", "r²SCAN relaxation (5 atoms, 500 k-points, 5 steps): 16 s on 4 vCPUs (AMD EPYC).", "r²SCAN single point with band energies (5 atoms, 640 k-points, bands at 366 k-points): 23 s on 4 vCPUs (AMD EPYC).", "Together these used 6.5 vCPU-minutes."]}}